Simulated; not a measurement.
{"title": "Ligand's swap with surface hydrogen, on Si(100)-(2×1), with one H on each dimer atom: SiHCl₃ swaps Cl for the hydrogen of Si–H", "sort": "ligand's swap with surface hydrogen", "process": "Steps of this sort occur in area-selective deposition. These molecules and this surface are one of many combinations that were calculated for comparison, and need not be a working process.", "equation": "Si–H* + SiHCl₃ → Si–Cl* + SiH₂Cl₂", "notation": "A star marks what is bound to the surface.", "surface": "Si(100)-(2×1), with one H on each dimer atom", "molecules": ["SiHCl₃, trichlorosilane (TCS)"], "series": [{"series": "on Si(100)-(2×1), with one H on each dimer atom: SiHL₃ swaps L for the hydrogen of Si–H", "what_changes": "the ligand L", "here": "Cl"}, {"series": "on Si(100)-(2×1), with one H on each dimer atom: a precursor of Si swaps Cl for the hydrogen of Si–H", "what_changes": "the rest of the precursor", "here": "SiHCl₃"}], "method": {"slab": "The slab was cut from the bulk crystal, with 7 atomic layers and an H-capped back. The lowest 2 layers and their H are held. The cell has r²SCAN+rVV10's own lattice constants. This is the flat monohydride, whereas a wafer that was last cleaned in HF is rougher and richer in H. For this record DFT relaxed all but the 32 held atoms of the slab's 80 (Si₅₆H₂₄), in a periodic cell of 10.87 by 10.87 Å at 90° (1.18 nm²) that is 27.5 Å high. Any DFT that went into making the slab beforehand, as for its lattice constants, was done in our DFT code, another plane-wave PAW code.", "dft": "Plane-wave PAW DFT in VASP 6.6.1, with a cutoff of 500 eV, a 2×2 mesh of k-points shifted from Γ by 0.5 and 0.5 of a step, Gaussian smearing of 0.01 eV and a dipole correction. Each gas is one molecule in a box, at the same cutoff. The PAW datasets are VASP's Cl_h, H_GW and Si, whose projectors are applied in real space on slabs. Structures were converged on r²SCAN+rVV10's own forces, to 0.03 eV/Å unless a doubt says otherwise, by our optimiser, in which a learned potential only chooses the next point. Each energy is then a single point from a fresh start, with its total moment held at a whole number. Where a closed shell on a slab had orbitals that polarise easily, or a narrow gap, a start with opposed moments was tried too, and a triplet if that won, if the gap was narrow or, in r²SCAN+rVV10, if one atom had filled and empty levels close together. A molecule with a small gap was tried at other total moments. Other methods began from r²SCAN+rVV10's moments, and on a slab kept an open shell's total. The lowest state is given, and that search can miss a lower one. The values in HSE06-D3(BJ), rev-vdW-DF2 and RPBE are such single points on r²SCAN+rVV10's structures, and not those methods' own minima or saddles. RPBE has no dispersion term, so can put a state that dispersion binds, as it does a large adsorbed molecule, far too high. Short launches in RPBE start each run, seed its spins, and print the charges of r²SCAN+rVV10's orbitals, which they then hold still. Their energies and forces, of which VASP can warn, aren't used.", "search": "Paths were searched with the potential PET-MAD (PET-MAD-S 1.6, learned from r²SCAN without spin), with D3(BJ) added. From 2 choices of reacting atoms it relaxed 224 poses with the bonds half made, tried to climb from 33 of them to saddles, and drove the bonds from 20 other starts, and found 45 paths, repeats included. A second learned potential made 169 further searches for saddles and relaxed 200 poses of the adsorbed gas. The path that is given began as the second potential's proposal. 8 of the lowest paths were then tried in DFT. The record gives one that runs downhill from the gas if there is one, and otherwise the lowest, preferring those without side reactions. Each saddle has a negative curvature in DFT, and was followed down on both sides. A lower path, or another reaction altogether, may exist. Any barrier between the gas and the path's start wasn't searched for in DFT.", "clusters": "A value “on a cluster” is the slab's in HSE06-D3(BJ), plus the named method's less HSE06-D3(BJ)'s on H11Cl3Si5, which is cut from each structure around the reacting atoms, with H on its 8 cut bonds. A gas is its own cluster. Those runs are PySCF's, all-electron and scalar-relativistic (X2C), with density fitting and no counterpoise correction. The functionals are in x2c-TZVPPall with added diffuse functions, and the VV10 and rVV10 terms are evaluated on densities that were converged without them. CCSD(T) is on restricted Hartree–Fock orbitals in x2c-TZVPPall, with a frozen core, and without the empty natural orbitals that MP2 and HSE06 hardly fill. MP2 adds those orbitals and the step to x2c-QZVPPall with diffuse functions, without extrapolating. Whatever the cluster leaves out, such as most of a molecule's binding by dispersion, stays the hybrid's. As a test of the cut, the change from r²SCAN+rVV10 to HSE06-D3(BJ) in the barrier differs by 0.00 eV between cluster and slab, or 0% of that value. In six other cases, ωB97M-V's values on a cluster lay a mean 0.07 eV (6%) from its values on the whole slab in our DFT code, mostly binding more, and 0.19 eV (25%) for one adsorption.", "zero_point_terms": "They are harmonic, from the vibrations of 11 atoms at and around the reacting bonds, with all the others held. Each is for r²SCAN+rVV10's own states, and needn't suit a method whose value is between others. DFT's are from central differences of 0.03 Å, which soften the turning of an X–H, so that a free H₂'s or HF's reads up to about 200i cm⁻¹. "}, "known_errors": ["This sort of step hasn't been checked against measurements. Where 17 of our saddles' energies from the gas were set against experiments, mostly for small molecules on silicon and metals, r²SCAN+rVV10 was off by 0.38 eV on average (70% of their mean size), and too low in 16. On the same structures the error was 0.30 eV (55%) in rev-vdW-DF2, 0.28 eV (51%) in RPBE. These checks, and any counts of repeated searches, are from calculations in our DFT code, another code. On our DFT code's structures for 81 cases, VASP's barriers and energies differed from that code's by a mean 0.016 eV in r²SCAN+rVV10 (1.4% of their mean size), by 0.009 eV or less in HSE06-D3(BJ) and RPBE (under 1%), and by 0.031 eV in rev-vdW-DF2 (3%). In the 38 quickest of 64 cases that were repeated whole, r²SCAN+rVV10's values differed by a median 0.013 eV (1%). But three of those searches ended with another path or site, and had values up to fourfold, or 1.5 eV, apart.", "In 97 random steps of this kind, searched with one potential, a second search with twice the tries found a path more than 0.1 eV lower, or one with no barrier, in 16, where barriers averaged 0.9 eV. Three slower ones hadn't ended, and neither search can find a mechanism that wasn't among its routes.", "In our DFT code, a finer k-mesh moved barriers and reaction energies by under 0.01 eV on average (under 1%), and by 0.17 eV at most.", "Energies are electronic ones, extrapolated to no smearing, with no zero-point, thermal or entropy terms and no spin–orbit coupling. They hold for this slab and coverage, and the slab's size wasn't varied for this case."], "reacting_bonds": {"site_and_mechanism": "at a SiH bonded to three Si", "bonds_to_form": ["Si55–Cl84", "Si81–H79"], "bonds_to_break": ["Si55–H79"], "bonds_free_to_break_or_stay": ["Si81–Cl84"]}, "outcome": "One saddle was found on the path.", "values": [{"quantity": "barrier", "definition": "The energy of the saddle less that of the adsorbed complex. The path itself starts 0.05 eV above the latter, and no barrier between those two was calculated.", "eV": {"r²SCAN+rVV10": 1.59, "CCSD(T) on a cluster": 1.84, "HSE06-D3(BJ)": 1.59, "rev-vdW-DF2": 1.43, "RPBE": 1.78, "ωB97M-V on a cluster": 1.74}, "agreement": "The slab's 3 methods with dispersion span 0.16 eV, or 10% of r²SCAN+rVV10's value.", "zero_point_term_to_add_eV": {"r²SCAN+rVV10": -0.02}}, {"quantity": "saddle's energy from the gas", "definition": "The energy of the saddle less that of the reactants apart. It's negative where the saddle lies below the gas's level.", "eV": {"r²SCAN+rVV10": 1.28, "CCSD(T) on a cluster": 1.42, "HSE06-D3(BJ)": 1.12, "rev-vdW-DF2": 1.09, "RPBE": 2.03, "ωB97M-V on a cluster": 1.31}, "agreement": "The slab's 3 methods with dispersion agree on the sign, and span 0.19 eV, or 15% of r²SCAN+rVV10's value. RPBE, without dispersion, has the same sign as r²SCAN+rVV10.", "zero_point_term_to_add_eV": {"r²SCAN+rVV10": 0.0}}, {"quantity": "reverse barrier", "definition": "The energy of the saddle less that of the path's end.", "eV": {"r²SCAN+rVV10": 1.51, "CCSD(T) on a cluster": 1.75, "HSE06-D3(BJ)": 1.51, "rev-vdW-DF2": 1.38, "RPBE": 1.77, "ωB97M-V on a cluster": 1.67}, "agreement": "The slab's 3 methods with dispersion span 0.13 eV, or 9% of r²SCAN+rVV10's value.", "zero_point_term_to_add_eV": {"r²SCAN+rVV10": -0.02}}, {"quantity": "largest rise", "definition": "Each method's own largest rise from one state to a later one, between the reactants and the products, among the states that it calculated. In r²SCAN+rVV10 it's from the adsorbed complex to the saddle.", "eV": {"r²SCAN+rVV10": 1.59, "CCSD(T) on a cluster": 1.84, "HSE06-D3(BJ)": 1.59, "rev-vdW-DF2": 1.43, "RPBE": 2.03, "ωB97M-V on a cluster": 1.74}, "agreement": "The slab's 3 methods with dispersion span 0.16 eV, or 10% of r²SCAN+rVV10's value.", "zero_point_term_to_add_eV": {"r²SCAN+rVV10": -0.02}}, {"quantity": "adsorption energy", "definition": "The energy of the adsorbed complex less that of the reactants apart. It's negative where the gas binds, before it reacts. Only places near the reacting sites were searched.", "eV": {"r²SCAN+rVV10": -0.31, "CCSD(T) on a cluster": -0.43, "HSE06-D3(BJ)": -0.47, "rev-vdW-DF2": -0.34, "RPBE": 0.25, "ωB97M-V on a cluster": -0.43}, "agreement": "The slab's 3 methods with dispersion agree on the sign, and span 0.16 eV, or 52% of r²SCAN+rVV10's value. RPBE, without dispersion, has the opposite sign to r²SCAN+rVV10.", "zero_point_term_to_add_eV": {"r²SCAN+rVV10": 0.02}}, {"quantity": "reaction energy", "definition": "The energy of the products apart less that of the reactants apart. It's negative where the step releases energy. The surface after was relaxed from this path's end, and may not be in its lowest form.", "eV": {"r²SCAN+rVV10": 0.03, "CCSD(T) on a cluster": -0.02, "HSE06-D3(BJ)": -0.04, "rev-vdW-DF2": -0.03, "RPBE": 0.06, "ωB97M-V on a cluster": -0.03}, "agreement": "The slab's 3 methods with dispersion lie on both sides of zero, and span 0.07 eV.", "zero_point_term_to_add_eV": {"r²SCAN+rVV10": 0.0}}, {"quantity": "reaction energy before anything leaves", "definition": "The energy of the path's end less that of the reactants apart.", "eV": {"r²SCAN+rVV10": -0.24, "CCSD(T) on a cluster": -0.33, "HSE06-D3(BJ)": -0.4, "rev-vdW-DF2": -0.29, "RPBE": 0.26, "ωB97M-V on a cluster": -0.36}, "agreement": "The slab's 3 methods with dispersion agree on the sign, and span 0.16 eV, or 67% of r²SCAN+rVV10's value. RPBE, without dispersion, has the opposite sign to r²SCAN+rVV10.", "zero_point_term_to_add_eV": {"r²SCAN+rVV10": 0.02}}, {"quantity": "desorption energy of what leaves", "definition": "The energy of the products apart less that of the path's end. It includes the surface's relaxation afterwards, and no barrier to it was searched for.", "eV": {"r²SCAN+rVV10": 0.26, "CCSD(T) on a cluster": 0.31, "HSE06-D3(BJ)": 0.35, "rev-vdW-DF2": 0.26, "RPBE": -0.2, "ωB97M-V on a cluster": 0.33}, "agreement": "The slab's 3 methods with dispersion agree on the sign, and span 0.09 eV, or 35% of r²SCAN+rVV10's value. RPBE, without dispersion, has the opposite sign to r²SCAN+rVV10.", "zero_point_term_to_add_eV": {"r²SCAN+rVV10": -0.01}}], "rate_constants": {"about": "log₁₀ of rates in s⁻¹ over one saddle at one site, by harmonic transition-state theory. Each takes its method's energies, and r²SCAN+rVV10's quantum vibrations of the atoms that the zero-point terms cover, with those under 50 cm⁻¹ raised to that. The spread is that of the methods with dispersion. It isn't the whole error, since tunnelling, other paths, anharmonic motion and the other atoms' entropy are left out. None is given where a barrier is too low for the theory, or from a molecule that the method binds by under 3kT. They haven't been checked against measurements, and aren't rates of growth or etching.", "tables": [{"of": "From the gas over the saddle. It's for a free site and an ideal gas at 1 Torr, and holds while adsorbed molecules mostly desorb again. None is given where they would mostly fill the site.", "rates": [{"celsius": 100, "log10_per_second": {"r²SCAN+rVV10": -16.6, "CCSD(T) on a cluster": -18.5, "HSE06-D3(BJ)": -14.5, "rev-vdW-DF2": -14.1, "RPBE": -26.8, "ωB97M-V on a cluster": -17.1}, "spread_in_decades": 4.4}, {"celsius": 200, "log10_per_second": {"r²SCAN+rVV10": -12.8, "CCSD(T) on a cluster": -14.3, "HSE06-D3(BJ)": -11.1, "rev-vdW-DF2": -10.8, "RPBE": -20.8, "ωB97M-V on a cluster": -13.1}, "spread_in_decades": 3.5}, {"celsius": 300, "log10_per_second": {"r²SCAN+rVV10": -10.3, "CCSD(T) on a cluster": -11.5, "HSE06-D3(BJ)": -8.9, "rev-vdW-DF2": -8.6, "RPBE": -16.9, "ωB97M-V on a cluster": -10.5}, "spread_in_decades": 2.9}, {"celsius": 400, "log10_per_second": {"r²SCAN+rVV10": -8.5, "CCSD(T) on a cluster": -9.5, "HSE06-D3(BJ)": -7.3, "rev-vdW-DF2": -7.1, "RPBE": -14.1, "ωB97M-V on a cluster": -8.7}, "spread_in_decades": 2.4}]}, {"of": "From the adsorbed complex over the saddle. The molecule can desorb instead, so this doesn't rank gases by how readily they react.", "rates": [{"celsius": 100, "log10_per_second": {"r²SCAN+rVV10": -8.8, "CCSD(T) on a cluster": -12.1, "HSE06-D3(BJ)": -8.7, "rev-vdW-DF2": -6.6, "RPBE": null, "ωB97M-V on a cluster": -10.8}, "spread_in_decades": 5.5}, {"celsius": 200, "log10_per_second": {"r²SCAN+rVV10": -4.2, "CCSD(T) on a cluster": -6.9, "HSE06-D3(BJ)": -4.2, "rev-vdW-DF2": -2.5, "RPBE": null, "ωB97M-V on a cluster": -5.8}, "spread_in_decades": 4.4}, {"celsius": 300, "log10_per_second": {"r²SCAN+rVV10": -1.3, "CCSD(T) on a cluster": -3.5, "HSE06-D3(BJ)": -1.2, "rev-vdW-DF2": 0.1, "RPBE": null, "ωB97M-V on a cluster": -2.6}, "spread_in_decades": 3.6}, {"celsius": 400, "log10_per_second": {"r²SCAN+rVV10": 0.8, "CCSD(T) on a cluster": -1.1, "HSE06-D3(BJ)": 0.8, "rev-vdW-DF2": 2.0, "RPBE": null, "ωB97M-V on a cluster": -0.4}, "spread_in_decades": 3.1}]}, {"of": "Backwards from the path's end over the saddle. The molecule can desorb instead, so this doesn't rank gases by how readily they react.", "rates": [{"celsius": 100, "log10_per_second": {"r²SCAN+rVV10": -8.1, "CCSD(T) on a cluster": -11.3, "HSE06-D3(BJ)": -8.1, "rev-vdW-DF2": -6.4, "RPBE": null, "ωB97M-V on a cluster": -10.2}, "spread_in_decades": 4.9}, {"celsius": 200, "log10_per_second": {"r²SCAN+rVV10": -3.9, "CCSD(T) on a cluster": -6.4, "HSE06-D3(BJ)": -3.9, "rev-vdW-DF2": -2.5, "RPBE": null, "ωB97M-V on a cluster": -5.5}, "spread_in_decades": 3.9}, {"celsius": 300, "log10_per_second": {"r²SCAN+rVV10": -1.1, "CCSD(T) on a cluster": -3.2, "HSE06-D3(BJ)": -1.1, "rev-vdW-DF2": 0.1, "RPBE": null, "ωB97M-V on a cluster": -2.5}, "spread_in_decades": 3.3}, {"celsius": 400, "log10_per_second": {"r²SCAN+rVV10": 0.9, "CCSD(T) on a cluster": -0.9, "HSE06-D3(BJ)": 0.8, "rev-vdW-DF2": 1.8, "RPBE": null, "ωB97M-V on a cluster": -0.3}, "spread_in_decades": 2.7}]}]}, "notes": ["A separate search over sites and conformers found no product of this equation alone that lies more than 0.05 eV below this path's.", "HSE06-D3(BJ)'s exact exchange is on VASP's coarser grid (PRECFOCK = Fast). "], "states": {"about": "All of these are r²SCAN+rVV10's, unless a key names another method. An atom's number is its place in the cell, and a bonded neighbour is any atom within about 1.3 times the sum of the covalent radii, which at a saddle can be a mere contact. Energies count from the surface before the step, with any arriving gas far away. An imaginary wavenumber is from DFT's curvature along a direction that the optimiser's model gave, so its size is roughly a lower limit. Stiff vibrations are the harmonic ones above 1300 cm⁻¹, of the atoms around the reacting bonds alone. A slab's gap and edges are those of the whole thin slab at its k-points, surface states and underside included, so they aren't the material's own. Those points omit Γ, so they can overstate even the slab's gap, and serve only to compare states. Where a molecule has no bound empty level, its LUMO is a state of its box. The dipole is the whole cell's, and is positive where its positive end is on top. Bader's charges are left out where their basins were doubtful, and on a slab with covalent bonds between like atoms, where their signs can mislead. Hirshfeld's are on another scale, and are usually several times smaller. ", "in_order": [{"state": "the surface before the step", "is": "a minimum", "lengths_Å": {"Si55–H79": 1.49}, "stiff_vibrations_per_cm": [2153, 2159], "bonded_neighbours_Å": {"Si55": "H79 1.49, Si47 2.35, Si42 2.36, Si54 2.41", "H79": "Si55 1.49"}, "hirshfeld_charges_e": {"Si55": 0.07, "H79": -0.07}, "gap_eV": {"r²SCAN+rVV10": 1.69, "HSE06-D3(BJ)": 2.12}, "band_edges_from_the_vacuum_eV": {"r²SCAN+rVV10": {"highest_filled": -5.25, "lowest_empty": -3.56}, "HSE06-D3(BJ)": {"highest_filled": -5.5, "lowest_empty": -3.38}}, "dipole_e_Å": 0.04}, {"state": "the arriving gas", "is": "a molecule of SiHCl₃", "lengths_Å": {"Si81–Cl84": 2.03}, "stiff_vibrations_per_cm": [2300], "bonded_neighbours_Å": {"Si81": "H82 1.47, Cl84 2.03, Cl85 2.03, Cl83 2.03", "Cl84": "Si81 2.03"}, "hirshfeld_charges_e": {"Si81": 0.35, "Cl84": -0.1}, "homo_lumo_gap_eV": {"r²SCAN+rVV10": 7.49, "HSE06-D3(BJ)": 8.24}}, {"state": "the adsorbed complex", "is": "a minimum off the path, the lowest that was found with the gas whole, which may lie at another site", "energy_eV": -0.31, "lengths_Å": {"Si81–Cl84": 2.03, "Si81–H76": 2.91, "Si81–H79": 2.92}, "stiff_vibrations_per_cm": [2158, 2186, 2277], "bonded_neighbours_Å": {"H76": "Si52 1.49", "H79": "Si55 1.49", "Si81": "H82 1.47, Cl85 2.03, Cl83 2.03, Cl84 2.03", "Cl84": "Si81 2.03"}, "hirshfeld_charges_e": {"H76": -0.08, "H79": -0.08, "Si81": 0.34, "Cl84": -0.07}, "gap_eV": {"r²SCAN+rVV10": 1.69, "HSE06-D3(BJ)": 2.12}, "dipole_e_Å": -0.08}, {"state": "the path's start", "is": "a minimum", "energy_eV": -0.27, "lengths_Å": {"Si55–Cl84": 4.36, "Si81–H79": 3.13, "Si55–H79": 1.49, "Si81–Cl84": 2.03}}, {"state": "the saddle", "is": "a saddle", "energy_eV": 1.28, "lengths_Å": {"Si55–Cl84": 2.58, "Si81–H79": 1.59, "Si55–H79": 1.69, "Si81–Cl84": 2.36}, "angles_deg": {"H79–Si55–Cl84": 68, "Si81–Cl84–Si55": 75, "Si55–H79–Si81": 133, "Cl84–Si81–H79": 76}, "stiff_vibrations_per_cm": [1657, 2176, 2272], "bonded_neighbours_Å": {"Si55": "H79 1.69, Si42 2.34, Si47 2.36, Si54 2.43, Cl84 2.58", "H79": "Si81 1.59, Si55 1.69", "Si81": "H82 1.47, H79 1.59, Cl83 2.05, Cl85 2.10, Cl84 2.36", "Cl84": "Si81 2.36, Si55 2.58"}, "hirshfeld_charges_e": {"Si55": 0.11, "H79": -0.09, "Si81": 0.32, "Cl84": -0.09}, "gap_eV": {"r²SCAN+rVV10": 1.55, "HSE06-D3(BJ)": 1.99}, "dipole_e_Å": -0.24}, {"state": "the path's end", "is": "a minimum", "energy_eV": -0.24, "lengths_Å": {"Si55–Cl84": 2.09, "Si81–H79": 1.47, "Si55–H79": 3.34, "Si81–Cl84": 3.49}, "stiff_vibrations_per_cm": [2166, 2257, 2283], "bonded_neighbours_Å": {"Si55": "Cl84 2.09, Si47 2.35, Si42 2.35, Si54 2.42", "H79": "Si81 1.47", "Si81": "H82 1.47, H79 1.47, Cl83 2.04, Cl85 2.04", "Cl84": "Si55 2.09"}, "hirshfeld_charges_e": {"Si55": 0.1, "H79": -0.08, "Si81": 0.32, "Cl84": -0.09}, "gap_eV": {"r²SCAN+rVV10": 1.67, "HSE06-D3(BJ)": 2.1}, "dipole_e_Å": -0.23}, {"state": "the surface after the step", "is": "a minimum", "lengths_Å": {"Si55–Cl84": 2.08}, "stiff_vibrations_per_cm": [2163], "bonded_neighbours_Å": {"Si55": "Cl84 2.08, Si47 2.35, Si42 2.35, Si54 2.41", "Cl84": "Si55 2.08"}, "hirshfeld_charges_e": {"Si55": 0.1, "Cl84": -0.12}, "gap_eV": {"r²SCAN+rVV10": 1.67, "HSE06-D3(BJ)": 2.1}, "band_edges_from_the_vacuum_eV": {"r²SCAN+rVV10": {"highest_filled": -5.46, "lowest_empty": -3.78}, "HSE06-D3(BJ)": {"highest_filled": -5.72, "lowest_empty": -3.61}}, "dipole_e_Å": -0.09}, {"state": "the leaving gas", "is": "a molecule of SiH₂Cl₂", "lengths_Å": {"Si81–H79": 1.47}, "stiff_vibrations_per_cm": [2264, 2278], "bonded_neighbours_Å": {"H79": "Si81 1.47", "Si81": "H79 1.47, H82 1.47, Cl83 2.04, Cl85 2.04"}, "hirshfeld_charges_e": {"H79": -0.07, "Si81": 0.35}, "homo_lumo_gap_eV": {"r²SCAN+rVV10": 7.4, "HSE06-D3(BJ)": 8.04}}]}, "structures": {"about": "Positions in Å of the reacting groups and the atoms that hold them, with the vacuum along +z. The slab is periodic in its plane, so two bonded atoms may be printed a cell apart. The minima and saddles are r²SCAN+rVV10's.", "the path's start": "Si42 6.87 9.43 13.71; Si47 9.59 12.16 13.72; Si54 10.36 8.66 14.94; Si55 8.66 10.36 14.92; H79 8.25 10.74 16.30; Si81 9.12 11.14 19.27; H82 9.39 11.36 20.70; Cl83 10.88 10.91 18.29; Cl84 8.12 12.75 18.53; Cl85 7.99 9.47 19.06", "the saddle": "Si42 6.84 9.42 13.70; Si47 9.61 12.16 13.71; Si54 10.41 8.64 14.90; Si55 8.66 10.33 14.85; H79 8.33 9.71 16.39; Si81 8.21 10.38 17.84; H82 7.31 10.98 18.83; Cl83 10.14 11.00 18.11; Cl84 7.47 12.06 16.36; Cl85 8.09 8.39 18.50", "the path's end": "Si42 6.86 9.43 13.72; Si47 9.60 12.17 13.69; Si54 10.37 8.66 14.95; Si55 8.67 10.38 14.90; H79 8.19 7.95 17.14; Si81 7.90 8.02 18.59; H82 6.84 8.98 18.93; Cl83 9.62 8.55 19.55; Cl84 8.13 11.02 16.81; Cl85 7.31 6.16 19.19"}, "run_times": ["search for the step's paths with the learned potential PET-MAD and D3(BJ) (85 atoms): 1,590 s on 16 vCPUs (AMD EPYC).", "first guesses at the step's saddles with the learned potential PET-MAD and D3(BJ) (85 atoms): 241 s on 16 vCPUs (AMD EPYC).", "searches for saddles and their ends with a learned potential, and not DFT, 3 runs (85 atoms): 20 to 65 s each on one shared H100.", "relaxations with a learned potential, and not DFT, 2 runs (80 to 85 atoms): 10 to 20 s each on one shared H100.", "checks of the proposed structures with the learned potential PET-MAD and D3(BJ), 2 runs (85 atoms): 27 to 71 s each on 8 vCPUs (AMD EPYC, Intel Xeon).", "search for the lowest product with the learned potential PET-MAD and D3(BJ) (85 atoms): 139 s on 16 vCPUs (AMD EPYC).", "single points of a molecule or a capped cluster in HSE06-D3(BJ), ωB97M-V, r²SCAN+rVV10, in a triple-zeta basis, in PySCF, 7 runs (5 to 19 atoms): 29 to 244 s each on 8 vCPUs (AMD EPYC, Intel Xeon).", "CCSD(T) of a molecule or a capped cluster in a triple-zeta basis, with MP2 in a quadruple-zeta one, in PySCF, 4 runs (5 to 14 atoms): 20 to 101 s each on 8 vCPUs (AMD EPYC).", "CCSD(T) of a molecule or a capped cluster in a triple-zeta basis, with MP2 in a quadruple-zeta one, in PySCF, 3 runs (19 atoms): 694 to 934 s each on 16 vCPUs (AMD EPYC)."]}